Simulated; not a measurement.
{"formula": "GeO2N", "space_group": "P2/m", "property": "effective masses", "method": {"name": "r²SCAN+rVV10 without spin–orbit coupling or phonons, as the bare bands' conductivity masses, averaged over each edge's carriers at 300 K", "program": "The DFT code and BoltzTraP2 26.3.1", "known_error": "We have no test on bands as narrow as its holes', whose masses depend strongly on the functional, and whose real carriers often hop as small polarons, while in our tests the electrons' masses of 12 semiconductors were 8% off HSE06's."}, "notes": ["The layers lie in the ab plane.", "A carrier's mass is the harmonic mean over directions.", "The distance to the next band is the least at one k-point, among the states within 0.1 eV of the edge.", "Coordinates of k are in the reciprocal axes of the conventional cell.", "The remaining notes are on the crystal's structure and ground state.", "The gap in r²SCAN+rVV10 is typically 20 to 30% too narrow, by our tests."], "values": {"electron_mass_mₑ": 0.62, "electron_masses_by_direction_mₑ": {"along b": 0.34, "at 3° from a": 0.53, "at 3° from the normal to the ab plane": 13}, "electron_mass_within_layers_mₑ": 0.42, "electron_density_of_states_mass_mₑ": 1.1, "effective_density_of_conduction_states_at_300_K_per_cm3": 3e+19, "conduction_bottom_at": "zone-boundary point k = (0, 0, 0.5)", "distance_to_the_next_conduction_band_eV": 1.75, "hole_mass_mₑ": 3.3, "hole_masses_by_direction_mₑ": {"at 2° from a": 2.2, "along b": 2.4, "at 2° from the normal to the ab plane": 24}, "hole_mass_within_layers_mₑ": 2.3, "hole_density_of_states_mass_mₑ": 9.7, "effective_density_of_valence_states_at_300_K_per_cm3": 7.5e+20, "valence_top_at": "zone-boundary point k = (0, 0, 0.5)", "distance_to_the_next_valence_band_eV": 0.02}, "structure": {"cell": {"a": 3.751, "b": 3.029, "c": 9.161, "beta": 98.62}, "sites": [["Ge", "2m", 0.2032, 0, 0.3742], ["O", "2m", 0.2785, 0, 0.5777], ["O", "2n", 0.1691, 0.5, 0.2759], ["N", "2m", 0.4247, 0, 0.9441]], "relaxed_in": "r²SCAN+rVV10", "starting_structure": "a calculated one from the Alexandria database"}, "ground_state": {"method": "r²SCAN+rVV10", "program": "dft", "energy_above_hull_meV_per_atom": 150, "magnetic_order": "none"}, "notes_on_the_results": {"notes": ["The remaining notes are on the crystal's structure and ground state.", "The crystal's relaxation began in space group P-1 with 8 atoms in the primitive cell, and ended within 0.03 Å of the higher symmetry of space group P2/m."]}, "run_times": {"this_property": ["r²SCAN+rVV10 single point with band energies, 5 runs (8 atoms, 80 k-points): from 4 s (bands at 260 k-points) to 7 s (bands at 295 k-points) on 16 vCPUs, summing to 28 s.", "r²SCAN+rVV10 single point with band energies (8 atoms, 80 k-points, bands at 1 k-point): 5 s on 4 vCPUs (Intel Xeon).", "BoltzTraP2, band interpolation and Boltzmann transport (8 atoms, 4 bands, 793 irreducible k-points): 16 s on 4 vCPUs (Intel Xeon).", "Together these used 8.9 vCPU-minutes."]}}